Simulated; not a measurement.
{"formula": "BaCaTe2", "space_group": "R3m", "property": "effective masses", "method": {"name": "r²SCAN+rVV10 without spin–orbit coupling or phonons, as the bare bands' conductivity masses, averaged over each edge's carriers at 300 K", "program": "The DFT code and BoltzTraP2 26.3.1", "known_error": "In our tests against HSE06 with spin–orbit coupling, r²SCAN's mean masses were 8% off for the electrons of 12 semiconductors and 13% off for the holes of nine, which were mostly too light."}, "notes": ["A carrier's mass is the harmonic mean over directions.", "The distance to the next band is the least at one k-point, among the states within 0.1 eV of the edge.", "Spin–orbit coupling on its heavy atoms can change the masses markedly.", "Coordinates of k are in the reciprocal axes of the conventional cell.", "The remaining notes are on the crystal's structure and ground state.", "The gap in r²SCAN+rVV10 is typically 20 to 30% too narrow, by our tests.", "With spin–orbit coupling a gap in r²SCAN+rVV10 is usually too narrow, so it needn't be nearer the real one than the gap without."], "caution": "The crystal's structure or ground state is in some doubt; see the notes after the results.", "values": {"electron_mass_mₑ": 0.55, "electron_masses_by_direction_mₑ": {"in the ab plane": 0.49, "along c": 0.74}, "electron_density_of_states_mass_mₑ": 1.3, "effective_density_of_conduction_states_at_300_K_per_cm3": 3.8e+19, "conduction_bottom_at": "zone-boundary point k = (0, 0.5, 1)", "distance_to_the_next_conduction_band_eV": 1.65, "hole_mass_mₑ": 0.42, "hole_masses_by_direction_mₑ": {"in the ab plane": 1.1, "along c": 0.19}, "hole_density_of_states_mass_mₑ": 0.58, "effective_density_of_valence_states_at_300_K_per_cm3": 1.1e+19, "valence_top_at": "Γ", "distance_to_the_next_valence_band_eV": 0.24}, "structure": {"cell": {"a": 4.621, "c": 24.17}, "sites": [["Ba", "3a", 0, 0, 0], ["Ca", "3a", 0, 0, 0.1692], ["Te", "3a", 0, 0, 0.5757], ["Te", "3a", 0, 0, 0.7603]], "relaxed_in": "r²SCAN+rVV10", "starting_structure": "a calculated one from the Alexandria database"}, "ground_state": {"method": "r²SCAN+rVV10", "program": "dft", "energy_above_hull_meV_per_atom": 80, "magnetic_order": "none"}, "notes_on_the_results": {"notes": ["The remaining notes are on the crystal's structure and ground state.", "Another structure of this formula, one from Alexandria in space group R-3m, lies 55 meV per atom below the crystal."]}, "run_times": {"this_property": ["r²SCAN+rVV10 single point with band energies, 4 runs (4 atoms, 64 k-points): from 12 s (bands at 48 k-points) to 24 s (bands at 256 k-points) on 4 vCPUs (Intel Xeon), summing to 68 s.", "r²SCAN+rVV10 single point with band energies, 2 runs (4 atoms, 64 k-points, bands at 320 k-points): 5 to 20 s each on 16 vCPUs.", "BoltzTraP2, band interpolation and Boltzmann transport (4 atoms, 4 bands, 696 irreducible k-points): 20 s on 4 vCPUs (AMD EPYC).", "Together these used 13 vCPU-minutes."]}}